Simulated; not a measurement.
{"formula": "Pd15Sn4Sb", "space_group": "P4/mmm", "property": "orbital make-up of the electronic states", "method": {"name": "r²SCAN, with Löwdin's projections of the states", "program": "our DFT code", "known_error": "In our tests on 61 crystals, our DFT code and VASP agreed within 0.05 eV on a centre and 1 point on a share nine times in ten, but another choice of orbitals often changes a share by 10 to 60% of itself, and typically moves a centre by 0.1 eV, or by 0.3 for an early metal's d and 0.7 for a metal's p."}, "notes": ["Our DFT code projects the states on free atoms' orbitals, made orthogonal by Löwdin's method, and our own script averages over energy, so counts and shares are approximate.", "A shell's centre is the mean energy of the middle 80% of its filled states, over all its element's atoms, and its marks are the means around their 10% and 90% points. Its count includes its share of the bonds, so a formally empty shell has one too.", "Energies are from the Fermi level, and states are counted down to −12 eV, or −17 for Sn 5s, Sn 5p, Sb 5s and Sb 5p. A shell may have gaps between its marks, so its centre is a mean and needn't be a level. Weight in a distant band can pull a mark far out, and the centre too.", "Densities of states are of both spins, and are converged to about 5%, except beside narrow peaks and in dips. Those at the Fermi level are averaged over about 0.1 eV, so beside a steep edge they take in its tail.", "The rest of the states lies in shells that aren't named, such as most elements' outer s, or in no orbital, as between the atoms. Most metals' empty p shells aren't projected on, so their neighbours' counts and shares take in part of that weight.", "These states are calculated without spin–orbit coupling, which would split Sb 5p and Sn 5p."], "structure": {"cell": {"a": 4.005, "c": 20.022}, "sites": [["Pd", "1a", 0, 0, 0], ["Pd", "2e", 0, 0.5, 0.5], ["Pd", "2g", 0, 0, 0.1993], ["Pd", "2g", 0, 0, 0.3998], ["Pd", "4i", 0, 0.5, 0.1], ["Pd", "4i", 0, 0.5, 0.3], ["Sn", "2h", 0.5, 0.5, 0.202], ["Sn", "2h", 0.5, 0.5, 0.4006], ["Sb", "1c", 0.5, 0.5, 0]], "relaxed_in": "r²SCAN", "starting_structure": "a calculated one from the Alexandria database"}, "values": {"filled_shells": {"Pd 4d": {"electrons_per_atom": 9.4, "centre_eV": -3.06, "lower_mark_eV": -5.0, "upper_mark_eV": -1.3}, "Sn 5s": {"electrons_per_atom": 1.4, "centre_eV": -7.84, "lower_mark_eV": -9.7, "upper_mark_eV": -1.2}, "Sn 5p": {"electrons_per_atom": 2.4, "centre_eV": -4.52, "lower_mark_eV": -6.1, "upper_mark_eV": -1.7}, "Sb 5s": {"electrons_per_atom": 1.6, "centre_eV": -10.13, "lower_mark_eV": -11.8, "upper_mark_eV": -1.8}, "Sb 5p": {"electrons_per_atom": 3.0, "centre_eV": -5.15, "lower_mark_eV": -6.6, "upper_mark_eV": -1.7}}, "states_at_the_fermi_level_per_eV_per_atom": 0.17, "mean_states_per_eV_per_atom_in_ranges_from_the_fermi_level": {"−1.5 to 0 eV": 0.7, "−0.3 to 0 eV": 0.11, "0 to 0.3 eV": 0.29, "0 to 1.5 eV": 0.41}, "shares_at_the_fermi_level_percent": {"Pd 4d": 54, "Sn 5p": 18, "Sb 5p": 13, "Sn 5s": 1, "Sb 5s": 1, "the rest": 13}, "states_at_the_fermi_level_per_eV_per_atom_of_its_element": {"Pd 4d": 0.13, "Sn 5s": 0.01, "Sn 5p": 0.15, "Sb 5s": 0.028, "Sb 5p": 0.44}}, "ground_state": {"method": "r²SCAN", "program": "our DFT code", "energy_above_hull_meV_per_atom": 7, "magnetic_order": "none"}, "notes_on_the_results": {"notes": ["Within 1.5 eV of the Fermi level the density of states, per eV and atom and averaged over about 0.1 eV, is highest (1.49) at the lower end of that range. Within 1.5 eV of the Fermi level it is lowest (0.075) at −0.30 eV."]}, "run_times": {"this_property": ["Our DFT code, r²SCAN single point with density of states (20 atoms, 243 k-points, 1,024-point k-mesh for the density of states): 84 s on 16 vCPUs (Intel Xeon)."]}}